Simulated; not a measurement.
{"formula": "LiTlNd2Mo4O16", "space_group": "C2/c", "property": "point defect", "of": {"defect": "N on O's site", "site": ["O", "8f", 0.1509, 0.1658, 0.0431]}, "method": {"name": "r²SCAN supercell at one k-point, searched from several starting structures in PBEsol, relaxed in VASP, given its energies by single points in our DFT code, corrected for its size, and set against HSE06's band edges", "program": "VASP 6.6.1 for the supercells' structures, with our DFT code for their energies, our DFT code for the band edges and the permittivity, and pydefect 0.10.1 for the correction", "known_error": "Twenty-four acceptors' levels were 0.26 eV from measured ones on average, and mostly too deep, and localised holes were up to 0.8 eV too deep; formation energies were 0.5 eV off for Schottky and Frenkel pairs, nearly all in halides, and a like calculation of neutral oxygen vacancies was 0.8 eV off. All those tests but the oxygen vacancies' had VASP's energies for the supercells, and not our DFT code's. The cells weren't relaxed again in our DFT code, which would usually change the energies only slightly."}, "notes": ["N₂ and O₂ are taken as no richer than at 1000 K and 1 bar, and all else is at 0 K.", "The remaining notes are on the crystal's structure and ground state.", "Nd is calculated as trivalent, with its 4f electrons held in the core, so their moment and levels are left out. Its PAW file is pslibrary's, regenerated with an added f projector that was set by agreement with VASP.", "The gap in r²SCAN is usually too narrow, but the 4f levels that are left out, above all Pr's and Tb's, can really lie inside a wide gap, and make the real one narrower still.", "The ground state's values with spin–orbit coupling are our DFT code's without it, plus the changes that VASP finds in r²SCAN, since our DFT code can't add it with our PAW files that hold 4f electrons in the core."], "caution": "Some of these results are doubtful; see the notes after them.", "values": {"host_band_gap_eV": 3.81, "stable_charges": null, "transition_levels": [{"charges": "+3/+2", "above_valence_band_eV": null, "below_conduction_band_eV": null}, {"charges": "+2/+1", "above_valence_band_eV": null, "below_conduction_band_eV": null}, {"charges": "+1/0", "above_valence_band_eV": null, "below_conduction_band_eV": null}, {"charges": "0/-1", "above_valence_band_eV": null, "below_conduction_band_eV": null}], "formation_energy_with_fermi_level_at_valence_band_top_eV": {"+3": null, "+2": null, "+1": null, "0": 3.01, "-1": 4.31}, "formation_energy_with_fermi_level_in_mid_gap_eV": 2.4, "growth_for_these_energies": {"favours_the_defect": "most", "chemical_potentials_from_elements_at_0_K_eV": {"N": -1.03, "O": -2.71}, "in_equilibrium_with": ["N₂ gas at 1000 K and 1 bar", "solid Li₂MoO₄ from the Materials Project", "solid TlNdMo₂O₈ from the Materials Project", "solid MoO₂ from the Materials Project", "solid Nd₂MoO₆ from the Materials Project"]}, "unpaired_electrons": {"+3": null, "+2": null, "+1": null, "0": 1, "-1": 0}}, "structure": {"cell": {"a": 5.331, "b": 12.956, "c": 19.656, "beta": 93.43}, "sites": [["Li", "4e", 0, 0.1848, 0.25], ["Tl", "4e", 0, 0.4649, 0.25], ["Nd", "8f", -0.0001, 0.3536, 0.0337], ["Mo", "8f", 0.0127, 0.2474, 0.6495], ["Mo", "8f", 0.0168, 0.0621, 0.0929], ["O", "8f", 0.1024, 0.0936, 0.3298], ["O", "8f", 0.1263, 0.3635, 0.8296], ["O", "8f", 0.1509, 0.1658, 0.0431], ["O", "8f", 0.1704, 0.2611, 0.5694], ["O", "8f", 0.2222, 0.044, 0.6022], ["O", "8f", 0.231, 0.2119, 0.715], ["O", "8f", 0.235, 0.1561, 0.8651], ["O", "8f", 0.2452, 0.4802, 0.5401]], "relaxed_in": "r²SCAN", "starting_structure": "a calculated one from the Materials Project"}, "ground_state": {"method": "r²SCAN", "program": "our DFT code", "energy_above_hull_meV_per_atom": 0, "magnetic_order_without_4f_moments": "none"}, "notes_on_the_results": {"notes": ["Charges from +3 to −1 were calculated, in a supercell of 144 atoms whose images lie 10.3 Å apart. There, at one mean-value k-point, away from Γ, VASP relaxed 18 defect structures with PBEsol, and then, with r²SCAN, the best at each charge that the defect held. A relaxation stops, often at its first step in the second functional, once it is predicted to gain under 4 meV more in the first or 8 meV in the second, and that gain is counted. One that runs out of steps may have up to 50 meV left. The size correction (after Kumagai and Oba) uses a static permittivity of 11.8 to 16.1 by axis. Of three sites it is on the one that is lowest at a charge of −1, by 0.19 and 0.34 eV in PBEsol. Its other charges were started only there, and on another site its levels may differ. Of the eight sites that O has, only three were calculated.", "Aligned by the mean electrostatic potential, HSE06's valence-band top lies 0.39 eV below r²SCAN's, and its conduction-band bottom 0.38 eV above r²SCAN's, whose gap is 3.05 eV with the supercell's settings. These values leave out spin–orbit coupling, which hardly changes the ground state's gap. The 4f electrons of Nd are held in the core, so any band edge, level or trapping that they would bring is left out. Unless it is said below, a deep level stays put while those edges move, so its depth changes by that edge's shift.", "The formation energies and levels are from single points in our DFT code with r²SCAN, at the same k-point, on the structures that VASP relaxed: the perfect cell's and the defect's at charges of +3, +2, +1, 0 and −1, and also as the trapped hole distorts it. The elements' energies are our DFT code's too, as the chemical potentials are. The structures, the spins, the orbitals that decide which states count and the relaxation that follows a capture are VASP's. So are r²SCAN's own gap and band edges above, and the energy by which the perfect crystal traps a carrier, which therefore compares only roughly with the energies here. Our DFT code holds the 4f electrons of Nd in the core too, with an f projector that was set by agreement with VASP.", "The level (+1/0) isn't settled, since if the localised hole comes out too deep, it comes out too near the valence band. At the level (0/−1) the hole is localised on a single N (one with 1 Mo and 2 Nd neighbours). Its energy is taken from the orbital that it empties, in the distorted cell with that orbital filled, since r²SCAN would spread it out, and moves with the valence-band top from r²SCAN to HSE06. In our tests holes that spread this far over their neighbours came out 0.2 to 0.3 eV too deep in a cell of the usual size.", "At a charge of −1, it has 1 Mo at 1.77 Å and 2 Nd at 2.46 to 2.53 Å, where O had 1 Mo at 1.83 Å and 2 Nd at 2.48 to 2.57 Å. At a charge of +1, it has 1 O at 1.45 Å and 1 Mo at 1.93 Å, where O had 1 Mo at 1.83 Å and 2 Nd at 2.48 to 2.57 Å (of which 2 Nd are now 2.70 to 2.79 Å away), and lies 0.6 Å off the site, and one O atom has moved 0.8 Å towards the defect's site. At a charge of +2, with one unpaired electron and 78% of the atoms' spin on one N and one O, it has 1 O at 1.32 Å, where O had 1 Mo at 1.83 Å and 2 Nd at 2.48 to 2.57 Å (of which 2 Nd are now 2.86 to 3.29 Å away and 1 Mo is now 2.05 Å away), and lies 0.8 Å off the site, and one O atom has moved 0.8 Å towards the defect's site. At a charge of +3, it has 1 O at 1.23 Å, where O had 1 Mo at 1.83 Å and 2 Nd at 2.48 to 2.57 Å (of which 2 Nd are now 3.01 to 3.54 Å away and 1 Mo is now 2.23 Å away), and lies 1.0 Å off the site, and 2 Mo atoms have moved 0.8 to 1.0 Å off their sites. At a charge of 0 the defect has the localised hole. 46% of its orbital is on one N, with 20% in all on two O and 12% on one Mo nearby. The N's bond to Mo, of 1.77 Å, lengthens by 0.09 Å, and its 2 bonds to Nd, of 2.46 to 2.53 Å, lengthen by 0.09 Å. Farther out, two O at 2.87 to 2.95 Å move most, by 0.24 Å.", "The following capture's numbers are only for information, and aren't settled, since the carrier is loosely trapped, and in GaN such a one's emission came out 0.8 eV too low. At a charge of 0 the defect can capture an electron from the conduction-band bottom, which frees 2.52 eV. The atoms then move, by 5.7 amu^½ Å in mass-weighted distance, and give 0.97 eV to phonons, so the emission peaks at 1.55 eV. Of that relaxation, 0.21 eV is the correction for the cell's size, mostly for the ions' polarisation beyond it. The motion and its forces are only those within the cell. By the forces that set off that motion, the phonons' mean energy is 63 meV, and so the Huang–Rhys factor is 15. That makes the band 0.58 eV wide at half its height in the cold, and 0.64 eV at 300 K. The two states' parabolas cross 0.61 eV up, which is the classical barrier to capture without light. Any error in HSE06's gap passes into these energies.", "By this method a hole also traps itself in the perfect crystal, by 0.63 eV, so no more than the rest of its depth binds it to the defect.", "By this method, the last hole at a charge of +3 and +2 is bound hardly more deeply, if at all, than one that traps itself in the perfect crystal, which gains 0.63 eV with its self-interaction avoided. So it may belong or pass to the host, and those charges may not be stable. The charges +2, +1 and 0 came out stable by no more than this method's error, so they may not all be stable. Only the nearest neighbours are listed, so longer bonds may be left out. In such a compound of Mo and Tl, HSE06's gap may be too wide as well as too narrow, and the levels' depths err with it. The edges' error also passes into the formation energies of charged states, and of those with a shallow or localised carrier.", "With two or more holes, this defect may have a lower structure than the search found, since the atoms around it can then bond or move in more ways than were tried. So the values that this is likeliest to change aren't given, and the others are for the structures that were found."]}, "run_times": {"this_property": ["Our DFT code, r²SCAN single point, 2 runs (48 atoms): 14 s (20 k-points) and 26 s (75 k-points) on 16 vCPUs (Intel Xeon).", "Our DFT code, HSE06 single point with band energies (48 atoms, 12 k-points, bands at 2 k-points): 4.5 min on 32 vCPUs (Intel Xeon).", "Our DFT code, r²SCAN single point with band energies (48 atoms, 45 k-points, bands at 4 k-points): 31 s on 16 vCPUs (Intel Xeon).", "Our DFT code, r²SCAN DFPT Γ-point phonons, permittivity and Born charges with their ground state (48 atoms, 20 k-points, 72-point k-mesh for the field's response in a reduced basis): 1.8 h on 16 vCPUs (Intel Xeon).", "pydefect, finite-size charge corrections, 27 runs: 2 to 7 s each on 4 vCPUs, summing to 72 s.", "Our DFT code, r²SCAN single point, 7 runs (144 atoms, 1 k-point): from 49 s (charged cell) to 2.1 min (spin-polarised, charged cell) on 16 vCPUs (Intel Xeon), summing to 8.3 min.", "Our DFT code, r²SCAN single point with band energies (48 atoms, 45 k-points, bands at 13 k-points): 1.7 min on 16 vCPUs (Intel Xeon).", "Its runs, timed or not, include those on the perfect crystal, and any on an element, but not those behind its hull of competing phases."]}}